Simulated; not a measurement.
{"formula": "TiSi2", "space_group": "Fddd", "property": "relaxed structure and ground state", "method": {"name": "PBEsol", "program": "VASP 6.6.1", "in_general": "The crystal is relaxed with density functional theory in VASP, a plane-wave PAW code, using PBEsol, a GGA functional, with spin. DFT starts from a learned potential's guess (PET-MAD or PET-OMat) where that lies near the starting structure, and from the starting structure too where the guess goes far. A few collinear magnetic orders are tried wherever a moment survives, and the relaxation keeps the starting symmetry unless such an order lowers it. All this is at 0 K, for perfectly ordered crystals, without zero-point energy, spin–orbit coupling, a Hubbard U or long-range dispersion forces. VASP gives the energies, forces and stresses, and our own optimiser moves the atoms and the cell, with the stress corrected for the finite cutoff."}, "structure": {"origin_choice": 2, "cell": {"a": 4.759, "b": 8.17, "c": 8.514}, "sites": [["Ti", "8a", 0.125, 0.125, 0.125], ["Si", "16f", 0.125, 0.4614, 0.125]], "relaxed_in": "PBEsol", "starting_structure": "a measured one from the Crystallography Open Database", "before_relaxation": {"space_group": "Fddd", "origin_choice": 2, "cell": {"a": 4.8, "b": 8.268, "c": 8.552}, "sites": [["Ti", "8a", 0.125, 0.125, 0.125], ["Si", "16f", 0.125, 0.4617, 0.125]]}}, "values": {"volume_Å3_per_atom": 13.79, "density_g_per_cm3": 4.17, "formation_energy_eV_per_atom": -0.667, "band_gap_eV": 0.0, "magnetic_order": "none"}, "measured": ["Measured at an unlisted temperature: a = 4.800 Å, b = 8.268 Å and c = 8.552 Å (Materials Research Society Symposia Proceedings 646 N4.3.1, 2001; COD 1532210). The relaxed volume is 2.5% smaller. In the measured cell, the relaxed fractional coordinates put every atom within 0.01 Å of its measured place."], "notes_on_the_results": {"notes": ["Relaxed TiSi₂: space group Fddd, 6 atoms in the primitive cell, 13.79 Å³ per atom, 4.17 g/cm³", "Neighbours: Ti has 10 Si (4 at 2.54, 4 at 2.73 and 2 at 2.75 Å) and 4 Ti at 3.18 Å. Si has 5 Si (2 at 2.52, 1 at 2.67 and 2 at 2.77 Å) and 5 Ti (2 at 2.54, 2 at 2.73 and 1 at 2.75 Å).", "Formation energy: −0.667 eV per atom, from ω-Ti (space group P6/mmm; PBEsol puts this form 14 meV per atom lower than hcp Ti) and Si (space group Fd-3m).", "Magnetism: no moments. No lower state came from starting with parallel spins.", "Band gap (PBEsol): none, so it is a metal. The density of states at the Fermi level, averaged over about 0.1 eV, is 0.38 per eV per atom."]}, "run_times": {"this_calculation": ["VASP, PBEsol single point, 4 runs (6 atoms): from 20 s (288 k-points, light settings) to 32 s (9×9×9 k-mesh) on 16 vCPUs, summing to 98 s.", "The learned potential PET-OMat, finite-difference Hessian to precondition DFT's relaxation, 2 runs (6 atoms): 10 s each on 4 vCPUs.", "VASP, PBEsol relaxation, 2 runs (6 atoms): 45 s (240 k-points, 4 steps) and 74 s (9×9×9 k-mesh, 3 steps) on 16 vCPUs.", "VASP, PBEsol single point with band energies (6 atoms, 576 k-points, bands at 223 k-points): 82 s on 16 vCPUs (AMD EPYC).", "Together these used 81 vCPU-minutes."]}}